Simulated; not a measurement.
{"formula": "La6Ir3Au2", "space_group": "C2/m", "property": "surface energy and work function", "of": {"face": "(0 0 1)", "terminations": ["3 La, with 3 Ir at 1.54 Å beneath it as cut", "2 Au, with 3 La at 2.05 Å beneath it as cut"]}, "method": {"name": "r²SCAN on a slab", "program": "dft", "known_error": "In our r²SCAN tests, work functions were 0.2 eV too low on average and up to 0.7 (37 faces of 16 crystals), and five elements' mean surface energies within 21% of measurement; compounds' are untested."}, "notes": ["The surface stress is rough: in our test on one face of a metal, it went from 0.8 to 1.9 N/m with the mesh and the thickness.", "The cut breaks 12.8 La–Au (3.16 to 3.17 Å) bonds per nm², for the two new faces together.", "The slab's two sides differ, so its energy and stress are their means, and any pair of numbers is in the order of the terminations.", "The slab is bare and stoichiometric. A learned potential (PET-OMat) chose its cut and starting positions, from which r²SCAN relaxed it, with its middle held. A reconstruction may have been missed, and no other thickness was tried.", "The values leave out spin–orbit coupling."], "values": {"mean_surface_energy_J_per_m2": 0.63, "work_function_eV": [2.66, 3.85], "mean_tensile_surface_stress_averaged_over_directions_N_per_m": 0.0, "outer_atoms_move_out_from_slab_middle_A": [{"La": -0.09}, {"Au": -0.05}]}, "structure": {"cell": {"a": 7.347, "b": 12.719, "c": 7.575, "beta": 108.67}, "sites": [["La", "4i", 0.2534, 0, 0.7859], ["La", "8j", 0.2334, 0.1711, 0.2151], ["Ir", "2a", 0, 0, 0], ["Ir", "4g", 0, 0.3349, 0], ["Au", "4h", 0, 0.1667, 0.5]], "relaxed_in": "r²SCAN", "starting_structure": "a calculated one from the Alexandria database", "slab": {"atoms": 22, "thickness_A": 14.4, "surface_cell": {"a": 7.34, "b": 7.34, "gamma": 120.0}}}, "ground_state": {"method": "r²SCAN", "program": "dft", "energy_above_hull_meV_per_atom": 27, "magnetic_order": "none"}, "notes_on_the_results": {"notes": ["Another cut of this face gives 0.6 J/m²."]}, "run_times": {"this_property": ["The learned potential PET-OMat, first guess at the structure, which DFT may not use (11 atoms): 9 s on 4 vCPUs (AMD EPYC).", "The learned potential PET-OMat, screening and relaxations of candidate slabs, 3 runs (at most 112 atoms): from 39 s (1 face) to 2.8 min (17 faces) on 16 vCPUs, summing to 4.2 min.", "r²SCAN relaxation in a fixed cell, 4 runs (cell with vacuum): from 98 s (22 atoms, 25 k-points, 5 steps) to 2.5 min (44 atoms, 15 k-points, 5 steps) on 16 vCPUs (Intel Xeon), summing to 8.2 min.", "r²SCAN single point, 7 runs: from 36 s (11 atoms, 640 k-points) to 3.8 min (44 atoms, 30 k-points, cell with vacuum) on 16 vCPUs, summing to 15 min.", "Together these used 7.4 vCPU-hours.", "These runs were for 4 cuts of its faces together."]}}